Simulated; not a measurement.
{"material": "amorphous Si₇₉H₂₁ at 2.302 g/cm³", "nominal_atomic_percent": {"H": 21.0, "Si": 79.0}, "how_its_cells_were_made": "Learned potentials (NEPs) cooled 6 melts of about 114 atoms (starting temperature 1800 to 2100 K) at 4.3 to 280 K/ps, at the stated density. Of several coolings of each, the amorphous one of lowest energy was annealed by the learned potential PET-MAD. The amorphous ones were 5 from NEP89 and 1 from the NEP fitted to PBEsol. VASP, in r²SCAN+rVV10 without spin, then relaxed each glass's atoms at 0 K. Springs hindered gas molecules from forming while it was hot. The density is an input. So fast a quench leaves far more dangling bonds than a real film has, and the composition may really crystallise or unmix.", "cell": "Number 5 of 6. One cell's values scatter about the glass's.", "atoms_in_the_cell": {"H": 24, "Si": 91}, "structure": {"method": "A learned potential's quench, last relaxed in r²SCAN+rVV10 by our DFT code.", "cubic_cell_side_angstrom": 12.3, "positions_angstrom": {"H": [[8.4, 8.48, 5.27], [7.19, 6.95, 4.13], [9.92, 6.38, 2.98], [7.04, 5.67, 2.8], [2.16, 9.77, 3.63], [5.43, 10.14, 11.76], [7.63, 5.04, 4.96], [1.53, 4.69, 3.25], [5.65, 2.69, 8.96], [9.05, 7.74, 10.91], [10.21, 8.6, 2.17], [2.48, 3.19, 1.09], [2.85, 2.34, 5.96], [2.22, 6.26, 9.84], [3.18, 5.07, 1.31], [7.88, 6.62, 6.02], [7.35, 9.0, 11.42], [5.52, 4.9, 4.21], [3.9, 6.23, 6.89], [8.05, 8.75, 1.38], [5.39, 8.5, 0.55], [6.74, 9.91, 9.21], [3.48, 4.26, 5.16], [2.08, 0.11, 1.83]], "Si": [[5.16, 5.46, 7.19], [6.33, 5.21, 1.58], [0.46, 7.33, 3.53], [0.23, 3.17, 5.7], [10.67, 4.6, 5.37], [1.12, 6.21, 6.89], [1.56, 3.25, 3.68], [0.05, 2.17, 2.25], [5.55, 3.06, 1.55], [2.66, 0.01, 10.9], [8.58, 3.49, 8.91], [2.26, 12.17, 7.71], [4.8, 7.71, 9.94], [6.22, 8.05, 3.9], [8.47, 3.83, 5.09], [1.37, 10.91, 12.13], [10.06, 12.09, 0.51], [9.21, 9.45, 4.44], [0.03, 12.3, 1.28], [3.3, 1.9, 7.31], [3.33, 8.93, 6.24], [10.94, 4.06, 9.19], [7.67, 9.45, 2.64], [2.09, 3.72, 12.04], [2.35, 3.11, 9.0], [6.8, 1.45, 2.77], [4.21, 6.12, 1.38], [8.68, 2.72, 3.07], [3.64, 11.11, 9.18], [4.71, 11.16, 2.95], [10.52, 1.42, 3.49], [7.67, 2.0, 10.56], [8.1, 7.14, 8.96], [0.25, 11.27, 8.48], [2.6, 11.14, 5.72], [4.46, 0.66, 12.11], [12.29, 10.47, 2.87], [6.78, 11.5, 1.97], [3.32, 9.34, 2.79], [3.28, 8.87, 8.6], [11.82, 10.12, 6.58], [11.51, 4.2, 1.52], [7.87, 2.48, 6.92], [7.34, 12.06, 10.13], [10.66, 0.31, 8.89], [9.67, 9.9, 7.62], [10.17, 7.71, 8.19], [11.47, 1.16, 5.53], [11.28, 2.04, 10.34], [3.87, 3.95, 10.56], [11.3, 5.83, 10.75], [11.31, 8.46, 4.98], [10.8, 8.4, 0.83], [1.29, 1.93, 10.7], [10.28, 11.58, 2.7], [5.28, 1.87, 4.55], [7.97, 5.24, 12.28], [5.74, 11.9, 8.49], [4.96, 4.06, 5.32], [8.58, 11.12, 6.01], [0.56, 5.43, 0.11], [11.14, 6.63, 6.41], [7.45, 5.19, 9.99], [6.29, 10.98, 6.44], [9.54, 1.84, 11.92], [11.92, 7.83, 9.73], [4.08, 7.22, 3.43], [11.16, 5.6, 3.35], [9.59, 6.82, 11.96], [10.38, 10.19, 11.59], [5.68, 8.82, 6.02], [5.64, 1.81, 7.74], [3.71, 2.52, 2.97], [6.88, 8.7, 10.05], [2.39, 9.06, 0.71], [5.52, 2.61, 11.55], [0.67, 7.57, 1.19], [1.65, 7.26, 8.87], [9.33, 3.65, 1.02], [2.32, 7.11, 5.03], [9.29, 10.91, 9.69], [9.57, 0.8, 6.85], [4.68, 12.0, 5.1], [6.85, 7.04, 7.0], [0.39, 11.54, 4.94], [4.2, 7.87, 12.18], [6.15, 11.42, 12.02], [0.64, 4.11, 7.79], [0.07, 10.0, 10.46], [3.52, 0.51, 1.91], [5.19, 5.47, 9.51]]}}, "density": {"method": "It's an input.", "g_per_cm3": 2.3}, "pressure": {"method": "The static pressure at that density, in r²SCAN+rVV10 by our DFT code.", "known_error": "It was within 1.5 GPa of VASP's in 19 films. It depends on the quench, and isn't a prediction of a deposited film's stress.", "gpa": 4.6}, "thermal_conductivity": {"method": "Calculated by the harmonic theory of Allen and Feldman, in r²SCAN+rVV10 without spin, by our plane-wave PAW DFT code. That relaxed the cell's atoms again at its volume, to 0.003 eV/Å, and found its force constants by perturbation theory, at 500 eV and the k-point (¼, ¼, ¼). They were interpolated to 4×4×4 wavevectors, with the long-ranged forces of the Born charges. A mode's diffusivity sums its couplings to the others by the heat flux, and we gave that sum's delta function a Gaussian's standard deviation of 1.2 meV, which is four spacings of the lower half of the modes. The modes have Bose–Einstein statistics, and the structure is frozen at every temperature. Anharmonicity, the long free paths of sound waves, any electrons' heat and a film's interfaces are left out.", "known_error": "It failed its check, and can read far too low. For 17 films of silicon nitride, silicon and carbon at room temperature, it gave a median 0.7 of the measured value, and 0.4 to 1.0 for eight in ten. It told them apart no better than one constant does. Hydrogenated silicon came out at a third of the measured value, and a bulk diamond-like carbon at under a tenth. Three carbon films read 0.8 to 1.5 at room temperature, and 0.4 to 0.9 at 100 K.", "cautions": ["Some of these results are doubtful; see the notes after them."], "at_300_k_w_per_m_k": 0.645, "along_x_y_and_z_at_300_k_w_per_m_k": [0.664, 0.633, 0.639], "by_temperature_w_per_m_k": {"100 K": 0.39, "150 K": 0.505, "200 K": 0.574, "250 K": 0.617, "300 K": 0.645, "400 K": 0.677, "500 K": 0.694, "600 K": 0.703}, "notes_on_the_results": {"cautions": ["In this cell, halving or doubling the Gaussian changes the value at 100 K by 15%."]}}, "dielectric_response": {"method": "Perturbation theory in r²SCAN+rVV10 by our DFT code, on a shifted 2×2×2 mesh, with the ions' part from the harmonic modes at Γ. One soft mode can dominate that part in a cell.", "known_error": "These weren't checked against measurements, and defect levels in a quenched cell's gap can inflate them. In 16 cells the electronic constant was a median 7% above that of a method in VASP, and the static one 11%.", "electronic_dielectric_constant": 14.5, "static_dielectric_constant": 15.6, "mean_born_charges_e": {"H": -0.68, "Si": 0.18}}, "run_times": ["r²SCAN+rVV10 relaxation, perturbation theory with a field and Allen–Feldman sums in our DFT code (115 atoms): 1,902 s on 16 vCPUs (AMD EPYC)."]}